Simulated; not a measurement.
{"series": "surface segregation, as the cover changes (dopant: Al; crystal: Si; face: (001)-2×1; strain: strained by +3.0% in its plane)", "what_changes": "the cover", "about": "These values are gathered from the members' own records, and the series may have further members that aren't given here. A pair of members is compared in the methods that have both. The methods disagree on it if two put it in opposite orders, each by more than any stated margin, and it's otherwise too close to tell if one is within that margin. Signs are counted likewise. A percentage is null where the mean size is within the margin. Agreement between methods doesn't show that they're right.", "quantities": [{"quantity": "the segregation energy from a deep layer to the lowest site in the outermost layer of the atoms that it replaces, with any cover left in place, in eV", "methods_and_checks": ["Plane-wave PAW DFT on slabs in the DFT code, with no zero-point terms. The structures were relaxed with r²SCAN+rVV10, and any other method is a single point on those. This sort of step missed our check against measurements. Against 6 measured segregation enthalpies on Si(001) and Ge(001), r²SCAN+rVV10 was off by 0.29 eV on average (53% of their mean size), and too low in 4. On the same structures the error was 0.30 eV (53%) in HSE06-D3(BJ), 0.26 eV (47%) in rev-vdW-DF2, 0.28 eV (51%) in RPBE. Of 9 differences over 0.3 eV between those cases, r²SCAN+rVV10 had the right sign in 8, and was off by 0.39 eV (72%) on average. The references are all one laboratory's, from growth that may not have reached equilibrium, and no compound was checked. RPBE has no dispersion term, so can put a state that dispersion binds, as it does a large adsorbed molecule, far too high. The methods' agreement is therefore also counted without it. "], "members": [{"member": "H", "note": "The program warned of one of its states in HSE06-D3(BJ).", "r²SCAN+rVV10": 0.17, "HSE06-D3(BJ)": 0.21, "rev-vdW-DF2": 0.12, "RPBE": 0.13}, {"member": "none", "note": "Its own record lists a doubt. In one of its states a bare dimer is flat, and the methods disagree on what that costs. Its deep reference's carrier is trapped far from the dopant, so the value depends on that depth.", "r²SCAN+rVV10": -1.28, "HSE06-D3(BJ)": -1.39, "rev-vdW-DF2": -1.16, "RPBE": -1.23}], "agreement": {"margin": 0.03, "all methods but RPBE": {"on_each_member's_sign": {"agree": 2, "disagree": 0}, "on_each_pair's_order": {"agree": 1, "disagree": 0}}, "all methods": {"on_each_member's_sign": {"agree": 2, "disagree": 0}, "on_each_pair's_order": {"agree": 1, "disagree": 0}}, "HSE06-D3(BJ) against r²SCAN+rVV10": {"on_each_member's_sign": {"agree": 2, "disagree": 0}, "on_each_pair's_order": {"agree": 1, "disagree": 0}, "mean_difference": -0.035, "mean_absolute_difference_as_percent_of_the_mean_size": 10.3, "mean_absolute_difference_in_changes_between_members_as_percent_of_their_mean_size": 10.3}, "rev-vdW-DF2 against r²SCAN+rVV10": {"on_each_member's_sign": {"agree": 2, "disagree": 0}, "on_each_pair's_order": {"agree": 1, "disagree": 0}, "mean_difference": 0.035, "mean_absolute_difference_as_percent_of_the_mean_size": 11.7, "mean_absolute_difference_in_changes_between_members_as_percent_of_their_mean_size": 11.7}, "RPBE against r²SCAN+rVV10": {"on_each_member's_sign": {"agree": 2, "disagree": 0}, "on_each_pair's_order": {"agree": 1, "disagree": 0}, "mean_difference": 0.005, "mean_absolute_difference_as_percent_of_the_mean_size": 6.2, "mean_absolute_difference_in_changes_between_members_as_percent_of_their_mean_size": 6.2}}}, {"quantity": "the segregation energy from a deep layer to the lowest site in the second outermost layer of the atoms that it replaces, with any cover left in place, in eV", "methods_and_checks": ["Plane-wave PAW DFT on slabs in the DFT code, with no zero-point terms. The structures were relaxed with r²SCAN+rVV10, and any other method is a single point on those. This sort of step missed our check against measurements. Against 6 measured segregation enthalpies on Si(001) and Ge(001), r²SCAN+rVV10 was off by 0.29 eV on average (53% of their mean size), and too low in 4. On the same structures the error was 0.30 eV (53%) in HSE06-D3(BJ), 0.26 eV (47%) in rev-vdW-DF2, 0.28 eV (51%) in RPBE. Of 9 differences over 0.3 eV between those cases, r²SCAN+rVV10 had the right sign in 8, and was off by 0.39 eV (72%) on average. The references are all one laboratory's, from growth that may not have reached equilibrium, and no compound was checked. RPBE has no dispersion term, so can put a state that dispersion binds, as it does a large adsorbed molecule, far too high. The methods' agreement is therefore also counted without it. "], "members": [{"member": "H", "note": "The program warned of one of its states in HSE06-D3(BJ).", "r²SCAN+rVV10": 0.03, "HSE06-D3(BJ)": 0.05, "rev-vdW-DF2": 0.02, "RPBE": 0.04}, {"member": "none", "note": "Its own record lists a doubt. In one of its states a bare dimer is flat, and the methods disagree on what that costs. Its deep reference's carrier is trapped far from the dopant, so the value depends on that depth. The program warned of one of its states in rev-vdW-DF2.", "r²SCAN+rVV10": -0.75, "HSE06-D3(BJ)": -0.85, "rev-vdW-DF2": -0.56, "RPBE": -0.61}], "agreement": {"margin": 0.03, "all methods but RPBE": {"on_each_member's_sign": {"agree": 1, "disagree": 0, "too_close_to_tell": 1}, "on_each_pair's_order": {"agree": 1, "disagree": 0}}, "all methods": {"on_each_member's_sign": {"agree": 1, "disagree": 0, "too_close_to_tell": 1}, "on_each_pair's_order": {"agree": 1, "disagree": 0}}, "HSE06-D3(BJ) against r²SCAN+rVV10": {"on_each_member's_sign": {"agree": 1, "disagree": 0, "too_close_to_tell": 1}, "on_each_pair's_order": {"agree": 1, "disagree": 0}, "mean_difference": -0.04, "mean_absolute_difference_as_percent_of_the_mean_size": 15.4, "mean_absolute_difference_in_changes_between_members_as_percent_of_their_mean_size": 15.4}, "rev-vdW-DF2 against r²SCAN+rVV10": {"on_each_member's_sign": {"agree": 1, "disagree": 0, "too_close_to_tell": 1}, "on_each_pair's_order": {"agree": 1, "disagree": 0}, "mean_difference": 0.09, "mean_absolute_difference_as_percent_of_the_mean_size": 25.6, "mean_absolute_difference_in_changes_between_members_as_percent_of_their_mean_size": 25.6}, "RPBE against r²SCAN+rVV10": {"on_each_member's_sign": {"agree": 1, "disagree": 0, "too_close_to_tell": 1}, "on_each_pair's_order": {"agree": 1, "disagree": 0}, "mean_difference": 0.075, "mean_absolute_difference_as_percent_of_the_mean_size": 19.2, "mean_absolute_difference_in_changes_between_members_as_percent_of_their_mean_size": 16.7}}}]}